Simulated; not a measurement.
{"formula": "RuAl2", "space_group": "I4/mmm", "property": "surface energy and work function", "of": {"face": "(0 0 1)", "termination": "Al, with Ru at 1.34 Å beneath it as cut"}, "method": {"name": "r²SCAN on a slab", "program": "dft", "known_error": "In our r²SCAN tests, work functions were 0.2 eV too low on average and up to 0.7 (37 faces of 16 crystals), and five elements' mean surface energies within 21% of measurement; compounds' are untested."}, "notes": ["The surface stress is rough: in our test on one face of a metal, it went from 0.8 to 1.9 N/m with the mesh and the thickness.", "The cut breaks 41.0 Al–Al (2.69 Å) and 20.5 Ru–Al (2.88 Å) bonds per nm², for the two new faces together.", "The slab is bare and stoichiometric. A learned potential (PET-OMat) chose its cut and starting positions, from which r²SCAN relaxed it. A reconstruction may have been missed, and no other thickness was tried.", "The remaining notes are on the crystal's structure and ground state.", "A real form can lie above another if it is made at high pressure or temperature. DFT can also misrank two forms, as r²SCAN puts rutile above anatase, and hcp Co above bcc."], "caution": "The crystal's structure or ground state is in some doubt; see the notes after the results.", "values": {"surface_energy_J_per_m2": 1.77, "work_function_eV": 2.9, "tensile_surface_stress_averaged_over_directions_N_per_m": 2.6, "outer_atoms_move_out_from_slab_middle_A": {"Al": -0.07}}, "structure": {"cell": {"a": 3.122, "c": 8.445}, "sites": [["Ru", "2a", 0, 0, 0], ["Al", "4e", 0, 0, 0.3409]], "relaxed_in": "r²SCAN", "starting_structure": "a calculated one from the Materials Project", "slab": {"atoms": 12, "thickness_A": 16.9, "surface_cell": {"a": 3.12, "b": 3.12, "gamma": 90.0}}}, "ground_state": {"method": "r²SCAN", "program": "dft", "energy_above_hull_meV_per_atom": 20, "magnetic_order": "none"}, "notes_on_the_results": {"notes": ["The remaining notes are on the crystal's structure and ground state.", "The crystal lies 20 meV per atom above another structure of this formula, one from the Materials Project in space group Fddd.", "The ground state's bands, in r²SCAN, touch or overlap only slightly, and that functional can close a real gap."]}, "run_times": {"this_property": ["The learned potential PET-OMat, first guess at the structure, which DFT may not use (3 atoms): 8 s on 4 vCPUs (Intel Xeon).", "The learned potential PET-OMat, screening and relaxations of candidate slabs, 3 runs (at most 112 atoms): from 18 s (1 face) to 49 s (12 faces) on 16 vCPUs (Intel Xeon), summing to 86 s.", "r²SCAN relaxation in a fixed cell, 3 runs (cell with vacuum): from 11 s (12 atoms, 144 k-points, 4 steps) to 33 s (21 atoms, 81 k-points, 5 steps) on 16 vCPUs, summing to 76 s.", "r²SCAN single point, 4 runs: from 13 s (3 atoms, 5,184 k-points) to 18 s (3 atoms, 7,452 k-points) on 4 vCPUs (AMD EPYC), summing to 60 s.", "r²SCAN single point, 2 runs (cell with vacuum): 13 s (21 atoms, 169 k-points) and 24 s (15 atoms, 324 k-points) on 16 vCPUs.", "Together these used 58 vCPU-minutes.", "These runs were for 3 cuts of its faces together."]}}